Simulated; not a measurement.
{"formula": "Cs3Pb2F7", "space_group": "I4/mmm", "property": "relaxed structure and formation energy", "method": {"name": "r²SCAN", "program": "dft", "known_error": "On oxides and halides in our tests, it missed measured formation enthalpies by 0.07 eV per atom and volumes by 1% on average. Its competing phases and elements may have used any of our builds. Put on one zero, their energies agreed within 0.13 meV per atom in nine of ten, but about one magnetic run in fifty ended in another state."}, "notes": ["A learned potential took the relaxation's first steps, and DFT finished it. No distortion of lower symmetry was looked for, except any that an order of spins or orbitals brings, so the crystal may be unstable against one.", "The values with spin–orbit coupling rest on a further run, with no atom moved. All the others leave it out. In our tests on four compounds of Pb, formation energies lay 0.12 eV per atom below measured enthalpies on average without the coupling, and 0.03 below with it.", "The hull is built from a list of measured and predicted phases of these elements, in the same method. Most of those were relaxed by a learned potential and then loosely by DFT, which in a few left the potential's cell as it was.", "Without spin–orbit coupling, which lowers free atoms of Tl, Pb, Bi and Po, the cohesive energy is too high.", "A label such as Cs1 counts that element's sites, in the structure's order.", "The formation energy is relative to bcc Cs, fcc Pb and F₂ molecules.", "Our list of phases has no other structure of this formula, so none was compared.", "Without spin–orbit coupling, the gap in r²SCAN of a halide of Tl or Pb is typically about 10% too narrow.", "With spin–orbit coupling a gap in r²SCAN is usually too narrow, so it needn't be nearer the real one than the gap without."], "structure": {"cell": {"a": 4.831, "c": 24.507}, "sites": [["Cs", "2a", 0, 0, 0], ["Cs", "4e", 0, 0, 0.186], ["Pb", "4e", 0, 0, 0.4004], ["F", "2b", 0, 0, 0.5], ["F", "4e", 0, 0, 0.3025], ["F", "8g", 0, 0.5, 0.0978]], "relaxed_in": "r²SCAN", "before_relaxation": {"source": "a calculated one from the Alexandria database", "space_group": "I4/mmm", "cell": {"a": 4.9, "c": 24.852}, "sites": [["Cs", "2a", 0, 0, 0], ["Cs", "4e", 0, 0, 0.1868], ["Pb", "4e", 0, 0, 0.4002], ["F", "2b", 0, 0, 0.5], ["F", "4e", 0, 0, 0.3028], ["F", "8g", 0, 0.5, 0.099]]}}, "values": {"formation_energy_eV_per_atom": -2.723, "energy_above_hull_meV_per_atom": 11, "cohesive_energy_eV_per_atom": 3.88, "band_gap_eV": 3.56, "gap_is_direct": true, "least_direct_gap_eV": 3.56, "density_g_per_cm3": 5.49, "volume_Å3_per_atom": 23.84, "magnetic_order": "none", "formation_energy_with_spin_orbit_eV_per_atom": -2.663, "band_gap_with_spin_orbit_eV": 2.64, "least_direct_gap_with_spin_orbit_eV": 2.64, "dimensions_of_bonding": 3, "is_polar": false, "nearest_neighbours_Å": {"Pb–F": 2.4, "Cs–F": 2.85}, "neighbours": {"Cs1": "12 F (8 at 3.40 and 4 at 3.42 Å) [CsF₁₂ cuboctahedron]", "Cs2": "9 F (1 at 2.85, 4 at 3.24 and 4 at 3.43 Å)", "Pb": "6 F (1 at 2.40, 4 at 2.42 and 1 at 2.44 Å) [PbF₆ octahedron]", "F1": "2 Pb at 2.44 Å (180° apart) and 4 Cs at 3.42 Å", "F2": "1 Pb at 2.40 Å and 5 Cs (1 at 2.85 and 4 at 3.43 Å)", "F3": "2 Pb at 2.42 Å (178° apart) and 4 Cs (2 at 3.24 and 2 at 3.40 Å)"}, "lowest_mixture_of_other_formulas": [{"formula": "CsPbF3", "space_group": "Pnma", "share_of_atoms": 0.833, "formation_energy_eV_per_atom": -2.709, "structure_is_by_analogy": true}, {"formula": "CsF", "space_group": "Fm-3m", "share_of_atoms": 0.167, "formation_energy_eV_per_atom": -2.856, "structure_is_from": "the Materials Project"}], "energy_above_that_mixture_meV_per_atom": 11}, "notes_on_the_results": {"notes": ["Through its 6 F, Pb shares corners with 5 Pb (Pb–F–Pb 178 to 180°). That count leaves out Cs.", "The CsPbF₃ in the mixture lies 12 meV per atom below a measured form, which is in space group Pm-3m (COD 1525673).", "The relaxed crystal is itself among the listed phases, one from Alexandria.", "No moments survive from a start with parallel spins.", "The band gap is direct, at the zone-boundary point k = (0.5, 0.5, 0). Here k is in the reciprocal axes of the conventional cell."]}, "run_times": {"relaxation_and_ground_state": ["The learned potential PET-MAD, first guess at the structure, which DFT may not use (12 atoms): 11 s on 4 vCPUs (AMD EPYC).", "r²SCAN single point, 3 runs (12 atoms): from 4 s (25 k-points) to 10 s (128 k-points) on 4 vCPUs (Intel Xeon), summing to 23 s.", "r²SCAN relaxation (12 atoms, 49 k-points, 4 steps): 12 s on 4 vCPUs (Intel Xeon).", "r²SCAN single point with band energies, 2 runs (12 atoms, 49 k-points): 7 s (bands at 13 k-points) and 14 s (bands at 49 k-points) on 4 vCPUs (Intel Xeon).", "r²SCAN+SOC single point with band energies, 2 runs (12 atoms, 25 k-points): 6 s (bands at 8 k-points) and 23 s (with a search for the band edges over many further k-points) on 16 vCPUs.", "Together these used 12 vCPU-minutes."]}}